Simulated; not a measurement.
{"formula": "C16H24N6O10", "space_group": "P-1", "property": "effective masses", "method": {"name": "r²SCAN+rVV10 without spin–orbit coupling or phonons, as the bare bands' conductivity masses, averaged over each edge's carriers at 300 K", "program": "The DFT code and BoltzTraP2 26.3.1"}, "notes": ["A carrier's mass is the harmonic mean over directions.", "The distance to the next band is the least at one k-point, among the states within 0.1 eV of the edge.", "A density-of-states mass gives the effective density of states at 300 K, and can lie under the conductivity mass where a band isn't parabolic.", "Values are capped at 50 mₑ. A heavier mass is only rough, and the interpolation's noise can make it far too light.", "Coordinates of k are in the reciprocal axes of the conventional cell."], "caution": "The crystal's structure or ground state is in some doubt; see the notes after the results.", "values": {"electron_mass_mₑ": 14, "electron_masses_by_direction_mₑ": {"at 2° from [110]": 5.4, "at 12° from [01−1]": 36, "at 27° from [1−1−1]": "over 50"}, "electron_density_of_states_mass_mₑ": 10, "effective_density_of_conduction_states_at_300_K_per_cm3": 7.9e+20, "conduction_bottom_at": "zone-boundary point k = (0.5, 0, 0.5)", "distance_to_the_next_conduction_band_eV": 0.02, "hole_mass_mₑ": 7.3, "hole_masses_by_direction_mₑ": {"at 2° from a": 3.0, "at 3° from b": 17, "at 2° from the normal to the ab plane": "over 50"}, "hole_density_of_states_mass_mₑ": 6.7, "effective_density_of_valence_states_at_300_K_per_cm3": 4.4e+20, "valence_top_at": "zone-boundary point k = (0, 0.5, 0)", "distance_to_the_next_valence_band_eV": 0.45}, "structure": {"cell": {"a": 6.383, "b": 7.017, "c": 10.996, "alpha": 77.94, "beta": 77.53, "gamma": 89.76}, "sites": [["C", "2i", 0.0202, 0.4437, 0.0629], ["C", "2i", 0.1881, 0.282, 0.571], ["C", "2i", 0.2012, 0.4781, 0.5761], ["C", "2i", 0.2499, 0.216, 0.4595], ["C", "2i", 0.282, 0.6084, 0.4631], ["C", "2i", 0.3317, 0.3494, 0.3444], ["C", "2i", 0.3492, 0.5502, 0.3472], ["C", "2i", 0.4469, 0.7027, 0.2318], ["H", "2i", -0.0353, 0.1715, 0.0288], ["H", "2i", 0.1271, 0.5733, 0.863], ["H", "2i", 0.1445, 0.5168, 0.093], ["H", "2i", 0.1166, 0.1699, 0.1338], ["H", "2i", 0.1484, 0.525, 0.6648], ["H", "2i", 0.2299, 0.2534, 0.9799], ["H", "2i", 0.2344, 0.0625, 0.46], ["H", "2i", 0.2993, 0.7618, 0.4626], ["H", "2i", 0.3811, 0.829, 0.0199], ["H", "2i", 0.3836, 0.9864, 0.8932], ["H", "2i", 0.415, 0.1364, 0.2451], ["H", "2i", 0.4746, 0.3763, 0.1592], ["O", "2i", 0.046, 0.1987, 0.7874], ["O", "2i", 0.0849, 0.967, 0.6831], ["O", "2i", 0.2894, 0.9075, 0.9704], ["O", "2i", 0.465, 0.8749, 0.2456], ["O", "2i", 0.49, 0.3478, 0.8748], ["N", "2i", 0.1016, 0.14, 0.6881], ["N", "2i", 0.0895, 0.2467, 0.0491], ["N", "2i", 0.3882, 0.2807, 0.2354]], "relaxed_in": "r²SCAN+rVV10", "starting_structure": "a measured one from the Crystallography Open Database"}, "ground_state": {"method": "r²SCAN+rVV10", "program": "dft", "energy_above_hull_meV_per_atom": 254, "magnetic_order": "none"}, "notes_on_the_results": {"notes": ["Electrons, whose edge lies at the zone-boundary point k = (0.5, 0, 0.5): 5.41 mₑ at 2° from [110], 35.8 at 12° from [01−1] and 120 at 27° from [1−1−1], with a harmonic mean of 13.6. Their density-of-states mass, with all bands and valleys, is 9.96 mₑ. At the edge's own wavevector, the next band lies 0.18 eV higher. Among the states within 0.1 eV of the edge, that vertical distance falls to about 0.02 eV.", "Holes, whose edge lies at the zone-boundary point k = (0, 0.5, 0): 2.95 mₑ at 2° from a, 16.8 at 3° from b and 97 at 2° from the normal to the ab plane, with a harmonic mean of 7.34. Their density-of-states mass, with all bands and valleys, is 6.71 mₑ. At the edge's own wavevector, the next band lies 0.65 eV lower. Among the states within 0.1 eV of the edge, that vertical distance falls to about 0.45 eV.", "The remaining notes are on the crystal's structure and ground state.", "Its volume ends 6% smaller than in the measured structure from which it began. The calculation leaves out thermal and zero-point expansion.", "In our tests on crystals of molecules, so narrow a gap in r²SCAN+rVV10 was typically 25 to 40% narrower than HSE06's, which may itself be too narrow."], "on_the_method": {"known_error": "We have no test on crystals of molecules or on bands as narrow as its electrons' and holes', whose masses depend strongly on the functional, and whose real carriers often hop as small polarons."}}, "run_times": {"this_property": ["r²SCAN+rVV10 single point with band energies, 5 runs (56 atoms, 24 k-points): from 9 s (bands at 61 k-points) to 64 s (bands at 306 k-points) on 16 vCPUs, summing to 3.4 min.", "BoltzTraP2, band interpolation and Boltzmann transport (56 atoms, 4 bands, 378 irreducible k-points): 5 s on 4 vCPUs (AMD EPYC).", "Together these used 54 vCPU-minutes."]}}